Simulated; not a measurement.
{"formula": "Mg2SnGeP4", "space_group": "I-4", "property": "band gap under pressure", "method": {"name": "r²SCAN, from cells of slightly less and more volume with the shape and atoms relaxed, at 0 K", "program": "dft", "known_error": "In our tests of r²SCAN on nine mostly stiff crystals without moments, the gap's dE/d ln V was on average 1.0 eV from the measured one and its dE/dP 7 meV per GPa, though a soft crystal's error per GPa can be many times that."}, "notes": ["The slopes leave out spin–orbit coupling, which can change them.", "The remaining notes are on the crystal's structure and ground state.", "The gap in r²SCAN is typically 20 to 30% too narrow, by our tests."], "caution": "Some of these results are doubtful; see the notes after them.", "structure": {"cell": {"a": 5.828, "c": 11.08}, "sites": [["Mg", "2a", 0, 0, 0], ["Mg", "2c", 0, 0.5, 0.25], ["Sn", "2b", 0, 0, 0.5], ["Ge", "2d", 0, 0.5, 0.75], ["P", "8g", 0.2329, 0.2652, 0.6309]], "relaxed_in": "r²SCAN", "starting_structure": "a calculated one from the Open Quantum Materials Database"}, "values": {"gap_slope_with_pressure_meV_per_GPa": null, "gap_slope_with_log_volume_eV": null, "least_direct_gap_slope_with_log_volume_eV": null, "hydrostatic_bulk_modulus_GPa": 66.9}, "ground_state": {"method": "r²SCAN", "program": "dft", "energy_above_hull_meV_per_atom": 7, "band_gap_eV": 1.88, "band_gap_with_spin_orbit_eV": 1.86, "magnetic_order": "none"}, "notes_on_the_results": {"notes": ["With 2% less and more volume (steps of 0.02 in ln V), and the shape and atoms relaxed, the pressure changes by +1.40 and −1.28 GPa, which is a bulk modulus of 66.9 GPa. Each 1% of volume changes a by 0.32% and c by 0.37%.", "The r²SCAN gap changes by −18 meV when squeezed and by −27 meV when stretched. Those make no single slope. The squeezed side alone gives a dE/d ln V of 0.91 eV and the stretched side −1.35, and neither counts as a result.", "The least direct gap changes by −39 meV when squeezed and by −10 meV when stretched. Those make no single slope. The squeezed side alone gives a dE/d ln V of 1.94 eV and the stretched side −0.52, and neither counts as a result."]}, "run_times": {"this_property": ["r²SCAN relaxation in a fixed cell, 5 runs (8 atoms, 200 k-points): from 6 s (2 steps) to 19 s (3 steps) on 16 vCPUs, summing to 48 s.", "r²SCAN single point with band energies, 3 runs (8 atoms, 4×4×4 k-mesh, bands at 45 k-points): 7 to 8 s each on 4 vCPUs (AMD EPYC), summing to 22 s.", "Together these used 14 vCPU-minutes."]}}